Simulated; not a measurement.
{"step": "Ru(chd)(CO)3* → Ru(cyclo[CH2CHCHCHCHCH])(CO)3* + H*", "covered_by": "O*, 16 in the cell, or 10.1 a nm²", "abbreviations": {"chd": "1,3-cyclohexadiene, C6H8"}, "face": "Ru(0001)", "about": "Part of a network of reactions for the thermal atomic layer deposition of Ru on itself. The slab was cut from the crystal at rev-vdW-DF2's lattice (a = 2.711, c = 4.276 Å), and is 6.4 Å thick, with its lowest 50% of atoms held. In rev-vdW-DF2's tests of this slab with Cl, CO and an adatom, a finer k-mesh than the energies' moved an energy of adsorption by up to 0.01 eV (0.5%), a wider cell (where the site was the same) by 0.01 eV (0.6%), and more held layers by 0.07 eV (3.3%), where the percentages are of those energies' mean size.", "method": "Plane-wave PAW DFT in our DFT code. rev-vdW-DF2 made the structures and vibrations, from starts that learned potentials proposed, and r²SCAN+rVV10, optB88-vdW and RPBE are single points on those structures. optB88-vdW is close kin to rev-vdW-DF2, so their agreement shows little. RPBE has no dispersion, so it binds large fragments too weakly, to the slab and to each other. A star marks what is adsorbed. Energies are electronic, with no zero-point energy unless they say so. PET-MAD ran with D3 dispersion. The slab is Ru100, with its lowest 50 atoms held, in a cell of 1.59 nm² by 27.5 Å, with a dipole correction. Its k-mesh is 2×2 shifted for structures and 3×3 shifted for energies, which are extrapolated from a Gaussian smearing of 0.2 eV. Each energy had a search for lower electronic states. rev-vdW-DF2's also tested for a magnet, and the other methods have spin only where it found one. In a bond or a structure the slab's atoms are marked (s) and the layer's (l), and z is from the slab's highest atom under the layer alone. Atoms count as bonded within 1.22 times the sum of their covalent radii plus 0.1 Å, and hollows of different stacking aren't told apart. Wavenumbers are with the slab held still, so by the reduced mass the stretch of a bond to one of its atoms is too low, by up to about half where that atom is much the lighter. The layer is held still too, so the stretch of a heavy atom's bond to one of its light atoms can be several times too low. The layer's copies are spectators, and whatever the equation names is added to them. Every structure has that same count, which stay whole on the slab but are arranged anew, and its energy is taken against the layer alone, as its own search arranged it, which needn't be the lowest way. What is added can squeeze the spectators into the rest of a small cell, which can cost more than on a wide face at this coverage. Only a metal atom that is added, bare or in a complex, may bond to spectators, and not if one of its ligands is their like. Any other bond to one counts as another species, and so as another step. Whether such a layer would form, or last at a process's temperature, isn't tested here. Each reactant and product is at its lowest found, in a cell of its own with the whole layer. But Ru(chd)(CO)3* was sought by landing the free molecule, so a lower form may lie behind a barrier. A path may pass through such a form, and the values still count from the given one.", "the_layer_alone_in_rev-vdW-DF2": {"copies_by_their_bonds": {"O to 3 Ru": 16}}, "search": "The learned potential PET-MAD began 18 scans and 40 guesses with the bonds half made, tried tops in 64 further arrangements of the spectators, and refined the lowest. DFT tried 3 of its lowest paths, and a lower one may exist. Moves between sites, of the spectators too, are taken to be faster than the step.", "known_errors": ["Against 15 barriers of small molecules on Ru, Rh, Ir and NiAl, derived from measurements (three are those of functionals that match molecular beams, one of them RPBE), the mean absolute error was 0.41 eV (46% of the mean size) in rev-vdW-DF2, 0.50 (55%) in r²SCAN+rVV10, 0.35 (39%) in optB88-vdW and 0.16 (18%) in RPBE. On average rev-vdW-DF2 put the 7 from the gas 0.56 eV (77%) too low, the 5 splittings on the surface 0.29 eV (31%) too low and the 3 recombinations 0.28 eV (22%) too high. In rev-vdW-DF2, 29 differences between them of over 0.2 eV (0.87 on average) were 58% off, and 86% had the right sign. So rev-vdW-DF2 missed our pass mark (0.2 eV and 25%, with differences under 50% off and 85% right in sign). RPBE met it. Trends between faces are barely tested. No measured case had a halogen, a precursor or a large ligand, or was on Mo or a silicide.", "In all 26 whole reactions that were checked against tabulated enthalpies (of metal halides, carbonyls and RuO₄), all four methods put the way from the gaseous precursor to the film too far uphill, by a mean 1.6 to 1.9 eV a molecule (47% to 57% of the mean size). Their spread doesn't show this error, and how it's shared among the steps is unknown.", "That check is of clean faces. Among spectators only two values were checked, water's binding among O on Ru and CO's barrier to burning among O on Rh (with 0.44 of a layer, against the measured 0.5), and the mean absolute error was 0.18 eV (20% of the mean size) in rev-vdW-DF2, 0.33 (37%) in r²SCAN+rVV10, 0.18 (21%) in optB88-vdW and 0.27 (30%) in RPBE. These are too few for a pass.", "A lower arrangement may exist. A fragment that is no step's reactant has seldom had such a start.", "Of 161 random states and tops on covered faces, a search twice as long from another seed found one lower by over 0.1 eV for 29 (18%), by 1.12 eV at most, and only a higher one for 25. It found one for 1 of the 2 that had none.", "In 14 random cases with no spin in the narrower cells, VASP's r²SCAN+rVV10 gave the saddles' heights over their two ends within 0.008 eV of this program's on average (1.0% of their mean size), and 0.04 eV at worst."], "outcome": "The top is a saddle that was converged on DFT's forces, with a negative curvature along its mode. DFT relaxations from its two sides gave the structures before and after it. Those could stop at 0.05 eV/Å, so either may be a shelf and no true minimum.", "top_above_the_reactants_eV": {"covered": {"rev-vdW-DF2": 1.21, "r²SCAN+rVV10": 1.86, "optB88-vdW": 0.78, "RPBE": -0.59, "range": "2.45 eV, 221% of their mean size (1.08 eV without RPBE)"}, "clean": {"rev-vdW-DF2": 0.54, "r²SCAN+rVV10": 0.52, "optB88-vdW": 0.59, "RPBE": 0.92}}, "top_above_the_free_molecule_eV": {"covered": {"rev-vdW-DF2": -0.3, "r²SCAN+rVV10": -0.49, "optB88-vdW": -0.45, "RPBE": 0.94, "range": "1.43 eV, 262% of their mean size (0.19 eV without RPBE)", "signs": "differ, but only by RPBE's"}, "clean": {"rev-vdW-DF2": -3.19, "r²SCAN+rVV10": -3.87, "optB88-vdW": -2.85, "RPBE": -0.27}}, "top_above_the_products_eV": {"covered": {"rev-vdW-DF2": 0.9, "r²SCAN+rVV10": 1.28, "optB88-vdW": 0.83, "RPBE": -0.28, "range": "1.56 eV, 190% of their mean size (0.45 eV without RPBE)"}, "clean": {"rev-vdW-DF2": 0.87, "r²SCAN+rVV10": 0.91, "optB88-vdW": 0.87, "RPBE": 0.85}}, "reaction_energy_eV": {"covered": {"rev-vdW-DF2": 0.31, "r²SCAN+rVV10": 0.58, "optB88-vdW": -0.04, "RPBE": -0.32, "range": "0.90 eV, 288% of their mean size (0.62 eV without RPBE)", "signs": "differ"}, "clean": {"rev-vdW-DF2": -0.33, "r²SCAN+rVV10": -0.39, "optB88-vdW": -0.27, "RPBE": 0.07}}, "rise_of_the_top_from_the_clean_face_eV": {"rev-vdW-DF2": 2.9, "r²SCAN+rVV10": 3.38, "optB88-vdW": 2.4, "RPBE": 1.22, "range": "2.16 eV, 87% of their mean size (0.98 eV without RPBE)", "signs": "agree"}, "rates": {"about": "By transition-state theory, at kT/h over the highest in free energy of the top and the two sides, with no tunnelling, diffusion or count of equivalent paths. Where two fragments meet, a constant is per site, and is to be multiplied by both coverages. The adsorbate's atoms vibrate harmonically on a rigid slab, with imaginary modes and those under 50 cm⁻¹ raised to that, which understates the entropy of what is loosely bound. They leave out the layer's own vibrations and the entropy of its arrangements.", "°C": [200, 300, 400], "forward": {"rev-vdW-DF2_zero_point_change_to_the_top_eV": -0.12, "rev-vdW-DF2_prefactor_over_the_top_at_300_°C_per_s": "1.6e+16", "log10_rate_constant_per_s": {"rev-vdW-DF2": [4.5, 6.7, 8.2], "r²SCAN+rVV10": [-2.4, 1.0, 3.4], "optB88-vdW": [9.0, 10.4, 11.4], "RPBE": [13.0, 13.1, 13.1], "range": [15.4, 12.1, 9.7], "range_without_RPBE": [11.4, 9.4, 8.0]}}, "backward": {"rev-vdW-DF2_zero_point_change_to_the_top_eV": 0.11, "rev-vdW-DF2_prefactor_over_the_top_at_300_°C_per_s": "3.9e+13", "log10_rate_constant_per_s": {"rev-vdW-DF2": [2.8, 4.7, 6.0], "r²SCAN+rVV10": [-1.3, 1.3, 3.1], "optB88-vdW": [3.5, 5.3, 6.5], "RPBE": [4.6, 5.6, 6.2], "range": [5.9, 4.3, 3.4], "range_without_RPBE": [4.8, 4.0, 3.4]}}, "from_the_gas": {"about": "Of an ideal gas that is trapped at every collision, and then either leaves or takes this step, on 15 sites a nm². It assumes a free way to where the path begins, which may be a ready hole in the layer, so the real chance may be orders of magnitude lower.", "collisions_per_site_and_s_at_10_Pa": [5000.0, 4500.0, 4200.0], "log10_chance_per_collision_if_the_way_in_is_free": {"rev-vdW-DF2": [-1.4, -2.0, -2.3], "r²SCAN+rVV10": [-0.1, -0.4, -0.9], "optB88-vdW": [-0.2, -0.7, -1.2], "RPBE": [-25.3, -22.3, -20.2], "range": [25.2, 21.9, 19.3], "range_without_RPBE": [1.3, 1.6, 1.4]}}}, "in_rev-vdW-DF2": {"apart": {"Ru(chd)(CO)3*": "Ru to 3 Ru; C to 3 Ru (×3); O to 1 Ru (×3)", "Ru(cyclo[CH2CHCHCHCHCH])(CO)3*": "Ru to 3 Ru; C to 1 Ru", "H*": "H to 3 Ru"}, "along_the_path": {"before": {"eV_against_the_top_on_the_structures_mesh": -0.44, "parting_C11–H12_Å": 1.11, "bonded": "it lies clear of the slab"}, "top": {"eV_against_the_top_on_the_structures_mesh": 0.0, "parting_C11–H12_Å": 1.74, "bonded": "H to 1 Ru"}, "after": {"eV_against_the_top_on_the_structures_mesh": -0.48, "parting_C11–H12_Å": 3.28, "bonded": "H to 3 Ru"}}, "at_the_top": {"bonds_to_the_slab_Å": {"H12–Ru(s)": [1.67]}, "own_bonds_Å": {"Ru1–C2": 2.23, "Ru1–C4": 2.24, "C2–C4": 1.42, "Ru1–C6": 2.28, "C4–C6": 1.42, "C6–C8": 1.51, "C8–C11": 1.51, "Ru1–C14": 2.28, "C2–C14": 1.44, "C11–C14": 1.41, "Ru1–C16": 1.93, "C16–O17": 1.15, "Ru1–C18": 1.93, "C18–O19": 1.15, "Ru1–C20": 1.9, "C20–O21": 1.15}, "bader_charge_e": 0.64, "bader_charges_e": {"Ru1": 0.82, "C2": -0.07, "C4": -0.06, "C6": -0.11, "C8": 0.07, "C11": -0.04, "C14": -0.1, "C16": 0.97, "O17": -1.08, "C18": 0.96, "O19": -1.09, "C20": 0.96, "O21": -1.09}, "work_function_eV": {"the_layer_alone": 6.42, "with_it": 4.72}, "wavenumbers_cm-1": "329i 17 20 25 42 51 59 72 77 86 92 119 126 274 313 359 369 400 426 436 443 453 463 508 510 526 539 557 574 599 715 796 826 868 871 909 933 959 979 992 1012 1078 1128 1153 1183 1303 1311 1393 1413 1414 1422 1472 1579 2002 2015 2068 2933 2991 3066 3077 3079 3093 3134", "to_the_nearest_spectators_Å": ["H9–O(l) 2.21", "H13–O(l) 2.26", "H15–O(l) 2.33"], "structure_Å": "Ru1 0.00 0.00 5.61; C2 -0.74 -1.02 3.77; H3 -1.79 -1.20 3.55; C4 0.06 -1.94 4.50; H5 -0.40 -2.82 4.94; C6 1.41 -1.59 4.77; H7 1.96 -2.22 5.47; C8 2.20 -0.79 3.76; H9 2.55 -1.44 2.94; H10 3.10 -0.36 4.22; C11 1.30 0.31 3.26; H12 1.51 0.14 1.54; H13 1.72 1.31 3.08; C14 -0.10 0.19 3.33; H15 -0.71 1.00 2.92; C16 -1.38 1.35 5.78; O17 -2.19 2.15 5.86; C18 1.44 0.99 6.43; O19 2.32 1.54 6.93; C20 -0.56 -0.84 7.21; O21 -0.92 -1.35 8.18; Ru(s) 1.47 -0.55 0.02; O(l) 1.45 -2.20 1.18; O(l) 1.48 2.53 1.20; O(l) -1.24 2.50 1.22"}}, "notes": ["Some of the clean face's values are from a cell of another width.", "The two faces' tops are bound in unlike ways, so their difference includes a change of path.", "Where a top lies below the reactants or the products, the barrier is only the rise to the higher of those.", "In RPBE the reactant lies above the free molecule at this structure, so barriers and rates from that state mean little there."], "doubts": ["Some of these results are doubtful; see the notes after them."], "notes_on_the_results": {"doubts": ["In rev-vdW-DF2 1 of 4 starts of Ru(cyclo[CH2CHCHCHCHCH])(CO)3* on the clean face didn't stay as they were. The lowest of those became Ru(cyclo[CH2CHCHCHCHCH])(CO)2* + CO*, 0.37 eV below the given state, which may be short-lived."]}, "run_times": ["a search for a fragment's layers with the learned potential PET-MAD (137 atoms): 3,325 s on 16 vCPUs (AMD EPYC).", "anneals by molecular dynamics, and relaxations with a learned potential, and not DFT (116 atoms): 103 s on one shared H100.", "relaxations with a learned potential, and not DFT (116 atoms): 1 s on one shared H100.", "rev-vdW-DF2 relaxation of a slab in our DFT code, 4 runs (116 atoms): 72 to 121 s each on 16 vCPUs (AMD EPYC).", "rev-vdW-DF2 single point on a slab in our DFT code, with a search for lower electronic states, 3 runs (116 atoms): 77 to 1,006 s each on 16 vCPUs (AMD EPYC).", "a search for a fragment's poses with the learned potential PET-MAD (121 atoms): 662 s on 16 vCPUs (AMD EPYC).", "a search for a step's saddles with the learned potential PET-MAD, 2 runs (121 to 137 atoms): 1,608 to 2,720 s each on 16 vCPUs (AMD EPYC).", "a search for a fragment's poses among spectators with the learned potential PET-MAD (137 atoms): 1,072 s on 16 vCPUs (AMD EPYC).", "rev-vdW-DF2 search for a saddle and its ends in our DFT code, with the learned potential PET-MAD choosing the steps (137 atoms): 3,683 s on 16 vCPUs (AMD EPYC).", "r²SCAN+rVV10 single point on a slab in our DFT code, with a search for lower electronic states, 2 runs (116 to 137 atoms): 510 to 572 s each on 16 vCPUs (AMD EPYC).", "optB88-vdW single point on a slab in our DFT code, with a search for lower electronic states, 2 runs (116 to 137 atoms): 109 to 154 s each on 16 vCPUs (AMD EPYC).", "RPBE single point on a slab in our DFT code, with a search for lower electronic states, 2 runs (116 to 137 atoms): 77 to 118 s each on 16 vCPUs (AMD EPYC).", "a run of our DFT code that needed more memory (137 atoms): 436 s on 16 vCPUs (AMD EPYC).", "rev-vdW-DF2 single point on a slab in our DFT code, with a search for lower electronic states (137 atoms): 1,054 s on 32 vCPUs (Intel Xeon).", "rev-vdW-DF2 force constants of an adsorbate by finite differences in our DFT code, 4 runs (137 atoms): 1,149 to 3,059 s each on 16 vCPUs (AMD EPYC, Intel Xeon)."]}